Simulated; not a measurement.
{"series": "Guests put into the same voids of amorphous MoN, in which only the guest changes", "guest": "La", "host": "amorphous MoN", "what": "One extra La atom, put in turn into each cell's roomiest void and the roomiest that lies 4.5 Å or more from that, and the lowest way that was found out of the place in which it comes to rest. That can be the site of a host atom, which it has pushed away. These are single hops, often uphill or with neighbours moving too, and not a path across the film.", "method": "Plane-wave PAW DFT in our DFT code, in neutral cells at the host's own lattice, with a Gaussian smearing of 0.1 eV and no vibrational terms. r²SCAN relaxed the atoms to about 0.025 eV/Å, and ran climbing-image elastic bands to 0.06, at the one k-point (¼, ¼, ¼) and without the program's default test that a top has only one unstable direction. Its energies are single points with a search for lower electronic states, on a shifted 2×2×2 mesh, with a smooth cutoff centred on 510 eV, and are extrapolated to no smearing. PBEsol and RPBE have the same structures, scaled to the host's volume in that functional, with no relaxation or search of their own, so a very low barrier can come out negative. They start from r²SCAN's state, or for a foreign guest from V to Ni afresh, with a moment on it.", "search": "The learned potential PET-MAD-S 1.6 let the guest fall, up to six times, to any lower state that it found within 2 Å or behind a barrier under 0.3 eV. It then pulled it in up to 16 directions until it rested in a well 2 Å or more away, and relaxed up to six of those paths. r²SCAN ran up to four of the lowest. From r²SCAN's start, another learned potential then made bands to up to 32 points around the guest, and r²SCAN ran up to three of the lowest. Where r²SCAN met a lower start, both searches proposed again from there, for up to six rounds in all. r²SCAN's lowest band from the last start that moves the guest 1.8 Å or more is given, with any that ends in a well preferred.", "definitions": "The solution energy is the cell's with the guest, less the host's and that of an atom of the guest's element. Where the host relaxed to a lower state once the guest was taken out, that state is the reference (host_settled_by_eV). The barrier is the path's top over its start, and the top over the element is the sum of those two. Any settling of the glass along the path counts in its top and end. Where the guest's resting place includes the chief moves of a still lower state, which the same cell reached once a guest was taken out in another run, that one is the reference (host_settled_in_another_run_by_eV). An element's reference is its crystal, relaxed in each functional: double hexagonal close-packed La. A rate is (kT/h) exp(−barrier/kT), with that prefactor assumed, for a guest that is already at the start. It ignores the hop back, and so is no rate of diffusion. Neighbours lie within 0.45 Å of the sum of the two covalent radii. Charges and volumes are Bader's, and are null where the program warned of unstable basins at or beside the guest, and for Be, whose charges proved erratic. Moments are Hirshfeld's, and in a host that is otherwise no magnet a small one on the cell alone may be an artefact. atoms_near lists those within 3.6 Å of the guest, by their x, y and z from it in Å. band is at the one k-point, and gives each image's distance of the guest from its start in Å, and its energy in eV. Of the other bands, an unfinished one was usually stopped as too high, so its top is no saddle, and one to no well ends under 0.05 eV below its top. band's_warnings are the program's own codes. estimated_change_at_a_relaxed_volume_eV comes from the pressures and the bulk modulus, and isn't included in any value.", "lab_check": "This missed its check. It rests on three loose measurements of Cu's activation energy, with a mark of 25% on average. The last probably includes the energy of solution, and our mean top over the element is 58% under it. We found no value that we could use for amorphous Ta–N, Ta–Si–N, Ti–Si–N, W–N or a carbide. In 32 scored cases in metallic glasses the same barrier was on average 53% off, and too low in all. So these single hops' barriers and rates shouldn't be taken for those of long-range diffusion. No solution energy was checked.", "known_errors": "Sites differ, so in nitrides and carbides a case's mean solution energy has a standard error of about 0.24 eV (34% of its typical size), and its mean barrier one of 0.23 eV (18%). In other hosts those are 0.16 eV (26%) and 0.18 eV (16%). A missed path leaves a barrier too high, and a missed site leaves a solution energy too high and usually its barrier too low. A settling of the glass that no run exposed counts as binding, and leaves a solution energy too low. The later rounds of the search lowered the first round's top by over 0.1 eV in 161 of 791 voids. In 5% of hops the motion across the top is chiefly the host's, so the barrier of the guest's own step may differ. In 15 cases, a search twice as hard from another seed moved 90 solution energies by a mean of 0.24 eV (31% of their mean size): 22 down and 14 up by over 0.1 eV, and at worst by 2.0. It moved 88 barriers by a mean of 0.29 eV (22% of their mean size): 22 down and 24 up by over 0.1 eV, and at worst by 2.5. It moved those 15 cases' mean barriers by a mean of 0.16 eV (12% of their mean size). Going from the one k-point to the mesh moved 1309 barriers of voids and vacancies by a mean of 0.05 eV (5% of their mean size), and a 3×3×3 mesh then moved 16 voids' barriers by a mean of 0.02 eV (1% of their mean size). VASP's r²SCAN, on the same structures, differed from 23 barriers by a mean of 0.005 eV (0.5% of their mean size). The test of a top's order left 13 voids' barriers unchanged, 12 of them in metallic glasses. Three more, in trial cells of nitrides, gave no comparison, as the repeat found a lower start. No larger cell was tried.", "the_host": {"cells": "3 periodic cells with no surface, chosen from four or five for a low energy and no strong Bragg peak, though so small a cell can be partly ordered or demixed. Learned potentials quenched them from the melt (NEP89, under 1 GPa, at about 400 K/ps; PET-MAD-S 1.6 at about 200 K/ps), with springs to keep hot anions from pairing. The learned PET-MAD-S 1.6 annealed each briefly and kept whichever of 430 or more local disturbances, swaps of unlike atoms among them, lowered it, and r²SCAN relaxed it to about zero stress. Such a glass can still settle further, and a deposited film can be more porous, less pure or crystalline.", "atoms_in_a_cell": {"Mo": 56, "N": 56}, "in_r²SCAN_without_spin": {"density_g_cm3": 7.95, "one_cell's_rough_bulk_modulus_GPa": 240, "states_at_the_Fermi_level_per_eV_and_atom": 0.39, "mean_Bader_charges_e": {"Mo": 1.4, "N": -1.4}}}, "over_the_voids": {"barrier_eV": {"count": 6, "r²SCAN's_range": [3.31], "r²SCAN's_standard_error": 0.34, "methods'_agreement_beyond_0.05_eV": {"on_each_member's_sign": {"agree": 6, "disagree": 0}, "on_each_pair's_order": {"agree": 11, "disagree": 3, "too_close_to_tell": 1}}}}, "voids": [{"cell": 1, "solution_energy_eV": {"r²SCAN": -0.8, "PBEsol": -0.96, "RPBE": -0.26}, "barrier_eV": {"r²SCAN": 3.04, "PBEsol": 2.81, "RPBE": 2.94}, "top_over_the_element_eV": {"r²SCAN": 2.25, "PBEsol": 1.85, "RPBE": 2.68}, "end_over_start_eV": {"r²SCAN": 2.82, "PBEsol": 2.41, "RPBE": 2.58}, "log10_of_the_hop's_rate_per_s": {"100 °C": {"r²SCAN": -28.2, "PBEsol": -25.1, "RPBE": -26.9, "spread": 3.1}, "400 °C": {"r²SCAN": -9.6, "PBEsol": -7.9, "RPBE": -8.9, "spread": 1.7}}, "in_r²SCAN": {"start's_distance_from_the_void_Å": 0.7, "at_the_start": {"neighbours": {"Mo": {"count": 15, "shortest_Å": 2.95, "mean_Å": 3.55}, "N": {"count": 6, "shortest_Å": 2.32, "mean_Å": 2.52}}, "charge_e": 1.77, "volume_Å³": 17.7, "moment_μB": 0.0, "cell's_moment_μB": 0.7}, "host_atoms_displaced_over_1_Å_at_the_start": {"Mo": 2, "N": 1}, "rise_in_the_cell's_pressure_on_insertion_GPa": 2.44, "estimated_change_at_a_relaxed_volume_eV": {"solution_energy": -0.11, "barrier": 0.02}, "at_the_top": {"neighbours": {"Mo": {"count": 11, "shortest_Å": 2.87, "mean_Å": 3.45}, "N": {"count": 6, "shortest_Å": 2.45, "mean_Å": 2.75}}, "charge_e": 1.6, "volume_Å³": 19.8, "moment_μB": 0.0}, "moving_most_across_the_top": "the guest", "at_the_end": {"neighbours": {"Mo": {"count": 10, "shortest_Å": 2.81, "mean_Å": 3.3}, "N": {"count": 6, "shortest_Å": 2.57, "mean_Å": 2.65}}, "charge_e": 1.52, "volume_Å³": 19.3, "moment_μB": 0.0}, "jump_Å": 2.86, "neighbours_left_behind": 14, "other_atoms_that_moved_over_1_Å": ["N 2.9", "Mo 2.0", "Mo 1.3", "N 1.2", "Mo 1.0"], "band": [[0.0, 0.0], [0.2, 1.0], [1.1, 1.38], [1.0, 1.28], [0.7, 0.94], [1.0, 1.23], [1.2, 1.96], [1.2, 2.76], [1.2, 2.56], [2.2, 3.02], [2.9, 2.79]], "band's_warnings": ["neb_end_point"], "other_bands'_tops_eV": ["4.02"], "proposed_paths_that_gave_no_band": 1, "moved_with_spin": false, "rise_in_the_cell's_pressure_from_start_to_top_GPa": -0.31}}, {"cell": 1, "solution_energy_eV": {"r²SCAN": -2.2, "PBEsol": -2.5, "RPBE": -1.79}, "barrier_eV": {"r²SCAN": 3.31, "PBEsol": 2.76, "RPBE": 3.11}, "top_over_the_element_eV": {"r²SCAN": 1.11, "PBEsol": 0.26, "RPBE": 1.32}, "end_over_start_eV": {"r²SCAN": 0.93, "PBEsol": 0.6, "RPBE": 1.05}, "log10_of_the_hop's_rate_per_s": {"100 °C": {"r²SCAN": -31.8, "PBEsol": -24.4, "RPBE": -29.1, "spread": 7.4}, "400 °C": {"r²SCAN": -11.6, "PBEsol": -7.5, "RPBE": -10.1, "spread": 4.1}}, "in_r²SCAN": {"start's_distance_from_the_void_Å": 2.2, "at_the_start": {"neighbours": {"Mo": {"count": 12, "shortest_Å": 3.18, "mean_Å": 3.52}, "N": {"count": 6, "shortest_Å": 2.31, "mean_Å": 2.58}}, "charge_e": 1.79, "volume_Å³": 19.4, "moment_μB": 0.0, "atoms_near": "N 1.93 -0.28 1.23; N -0.57 1.28 -1.90; N -1.80 -1.26 -1.16; N 0.02 1.34 2.18; N -2.29 1.17 0.58; N -0.18 -1.24 2.91; Mo -1.72 2.50 -0.94; Mo 0.35 -3.20 0.14; Mo -3.18 -0.60 0.13; Mo 1.20 0.10 3.05; N 3.14 -0.77 -1.18; Mo 3.37 0.74 0.43; Mo -2.10 0.05 -2.77; Mo 2.87 -1.95 0.58; N 1.27 -0.71 -3.24"}, "host_atoms_displaced_over_1_Å_at_the_start": {"Mo": 2, "N": 4}, "rise_in_the_cell's_pressure_on_insertion_GPa": 2.4, "estimated_change_at_a_relaxed_volume_eV": {"solution_energy": -0.1, "barrier": 0.08}, "at_the_top": {"neighbours": {"Mo": {"count": 10, "shortest_Å": 2.87, "mean_Å": 3.39}, "N": {"count": 5, "shortest_Å": 2.34, "mean_Å": 2.47}}, "charge_e": 1.7, "volume_Å³": 19.2, "moment_μB": 0.0, "atoms_near": "N -0.72 1.88 -1.20; N -1.44 -1.96 -0.30; N 2.05 1.41 0.23; N 1.72 -1.43 1.21; N 0.15 0.98 2.34; Mo 0.57 2.79 0.29; Mo 0.25 -2.80 0.79; Mo -1.12 -1.70 -2.48; Mo 3.17 -0.09 0.84; Mo 1.08 -0.73 3.07; N -1.21 3.03 1.10; N 0.82 -1.46 -3.06; Mo -2.21 -1.90 1.93; Mo -1.99 1.23 -2.64; N 3.31 -0.70 -1.13"}, "moving_most_across_the_top": "the guest", "at_the_end": {"neighbours": {"Mo": {"count": 12, "shortest_Å": 2.93, "mean_Å": 3.33}, "N": {"count": 8, "shortest_Å": 2.41, "mean_Å": 2.56}}, "charge_e": 1.72, "volume_Å³": 16.1, "moment_μB": 0.0}, "jump_Å": 4.82, "neighbours_left_behind": 14, "other_atoms_that_moved_over_1_Å": [], "band": [[0.0, 0.0], [0.1, 0.35], [0.4, 0.59], [0.7, 1.04], [0.7, 1.21], [0.8, 0.79], [1.5, 1.86], [2.7, 3.4], [4.4, 1.73], [4.6, 0.46], [4.8, 1.03]], "band's_warnings": ["neb_end_point"], "other_bands'_tops_eV": ["5.29 (unfinished)"], "proposed_paths_that_gave_no_band": 1, "moved_with_spin": false, "rise_in_the_cell's_pressure_from_start_to_top_GPa": -1.29}}, {"cell": 2, "barrier_eV": {"r²SCAN": 3.21, "PBEsol": 3.45, "RPBE": 2.99}, "end_over_start_eV": {"r²SCAN": 1.84, "PBEsol": 1.93, "RPBE": 1.59}, "log10_of_the_hop's_rate_per_s": {"100 °C": {"r²SCAN": -30.5, "PBEsol": -33.7, "RPBE": -27.5, "spread": 6.2}, "400 °C": {"r²SCAN": -10.9, "PBEsol": -12.7, "RPBE": -9.2, "spread": 3.5}}, "in_r²SCAN": {"start's_distance_from_the_void_Å": 1.1, "at_the_start": {"neighbours": {"Mo": {"count": 13, "shortest_Å": 3.03, "mean_Å": 3.46}, "N": {"count": 8, "shortest_Å": 2.43, "mean_Å": 2.69}}, "charge_e": 1.73, "volume_Å³": 17.9, "moment_μB": 0.0}, "host_atoms_displaced_over_1_Å_at_the_start": {"Mo": 2, "N": 5}, "estimated_change_at_a_relaxed_volume_eV": {"barrier": -0.29}, "at_the_top": {"neighbours": {"Mo": {"count": 12, "shortest_Å": 3.01, "mean_Å": 3.43}, "N": {"count": 7, "shortest_Å": 2.41, "mean_Å": 2.55}}, "charge_e": 1.79, "volume_Å³": 17.4, "moment_μB": 0.0, "cell's_moment_μB": 0.9}, "moving_most_across_the_top": "Mo, 5.6 Å from the guest", "at_the_end": {"neighbours": {"Mo": {"count": 10, "shortest_Å": 3.01, "mean_Å": 3.36}, "N": {"count": 7, "shortest_Å": 2.39, "mean_Å": 2.6}}, "charge_e": 1.79, "volume_Å³": 17.6, "moment_μB": 0.0}, "jump_Å": 3.14, "neighbours_left_behind": 14, "other_atoms_that_moved_over_1_Å": ["Mo 3.6", "Mo 1.6", "N 1.5", "Mo 1.5", "Mo 1.2"], "band": [[0.0, 0.0], [0.1, 0.5], [0.1, 0.77], [0.3, 0.99], [0.2, 2.35], [0.3, 2.14], [1.0, 2.55], [2.5, 2.96], [2.9, 3.16], [3.1, 1.63], [3.1, 1.85]], "band's_warnings": ["neb_end_point"], "other_bands'_tops_eV": ["3.29", "5.55 (unfinished)"], "moved_with_spin": false, "rise_in_the_cell's_pressure_from_start_to_top_GPa": 1.98}}, {"cell": 2, "doubts": ["Some of these results are doubtful; see the notes after them."], "end_over_start_eV": {"PBEsol": 2.71, "RPBE": 2.26}, "log10_of_the_hop's_rate_per_s": {"100 °C": {"r²SCAN": -21.0, "PBEsol": -23.4, "RPBE": -17.6, "spread": 5.8}, "400 °C": {"r²SCAN": -5.6, "PBEsol": -7.0, "RPBE": -3.7, "spread": 3.3}}, "in_r²SCAN": {"start's_distance_from_the_void_Å": 2.0, "at_the_start": {"neighbours": {"Mo": {"count": 13, "shortest_Å": 3.19, "mean_Å": 3.52}, "N": {"count": 8, "shortest_Å": 2.42, "mean_Å": 2.67}}, "charge_e": 1.85, "volume_Å³": 17.7, "moment_μB": 0.0, "atoms_near": "N -0.90 -1.47 -1.71; N 0.25 2.39 -0.44; N 2.11 -0.50 -1.22; N 0.54 -1.06 2.19; N 1.86 1.20 1.34; N -2.23 1.19 -0.63; N -2.64 -1.30 1.13; N -1.30 1.96 2.14; Mo 0.81 -1.35 -2.77; Mo -0.56 0.33 3.13; Mo -2.83 0.71 1.36; Mo 0.55 2.80 1.62; Mo -0.08 -3.31 -0.76; Mo 3.42 0.37 0.00; Mo -2.50 -0.17 -2.37; Mo 2.36 -0.36 2.53; Mo -1.44 2.87 -1.45"}, "host_atoms_displaced_over_1_Å_at_the_start": {"Mo": 3, "N": 2}, "estimated_change_at_a_relaxed_volume_eV": {"barrier": -0.13}, "at_the_top": {"neighbours": {"Mo": {"count": 13, "shortest_Å": 3.06, "mean_Å": 3.47}, "N": {"count": 7, "shortest_Å": 2.22, "mean_Å": 2.64}}, "charge_e": 1.75, "volume_Å³": 17.7, "moment_μB": 0.0}, "moving_most_across_the_top": "N, 4.3 Å from the guest", "at_the_end": {"neighbours": {"Mo": {"count": 13, "shortest_Å": 3.05, "mean_Å": 3.47}, "N": {"count": 8, "shortest_Å": 2.21, "mean_Å": 2.71}}, "charge_e": 1.76, "volume_Å³": 17.6, "moment_μB": 0.0}, "jump_Å": 3.03, "neighbours_left_behind": 13, "other_atoms_that_moved_over_1_Å": ["Mo 3.0", "Mo 1.7", "N 1.6", "N 1.5", "N 1.1"], "band": [[0.0, 0.0], [0.1, 0.11], [0.1, 0.19], [0.2, 0.29], [0.2, 0.88], [0.1, 0.36], [1.1, 1.71], [1.9, 1.51], [2.6, 1.97], [3.0, 2.51], [3.0, 2.51]], "moved_with_spin": false, "rise_in_the_cell's_pressure_from_start_to_top_GPa": 1.21}, "notes_on_the_results": {"doubts": ["The end lies under 0.05 eV below the top, on the band or in the single points, so the guest may fall straight back."]}}, {"cell": 3, "took_the_site_of_a_host_atom": "Mo", "solution_energy_eV": {"r²SCAN": -2.18, "PBEsol": -2.79, "RPBE": -1.97}, "log10_of_the_hop's_rate_per_s": {"100 °C": {"r²SCAN": -1.2, "PBEsol": -6.3, "RPBE": -3.3, "spread": 5.1}, "400 °C": {"r²SCAN": 5.3, "PBEsol": 2.5, "RPBE": 4.2, "spread": 2.8}}, "in_r²SCAN": {"start's_distance_from_the_void_Å": 2.7, "at_the_start": {"neighbours": {"Mo": {"count": 12, "shortest_Å": 3.17, "mean_Å": 3.43}, "N": {"count": 7, "shortest_Å": 2.29, "mean_Å": 2.61}}, "charge_e": 1.75, "volume_Å³": 18.3, "moment_μB": 0.0}, "host_atoms_displaced_over_1_Å_at_the_start": {"Mo": 2, "N": 3}, "rise_in_the_cell's_pressure_on_insertion_GPa": 4.08, "estimated_change_at_a_relaxed_volume_eV": {"solution_energy": -0.31, "barrier": 0.02}, "at_the_top": {"neighbours": {"Mo": {"count": 11, "shortest_Å": 3.01, "mean_Å": 3.44}, "N": {"count": 9, "shortest_Å": 2.27, "mean_Å": 2.76}}, "charge_e": 1.81, "volume_Å³": 17.9, "moment_μB": 0.0}, "moving_most_across_the_top": "the guest", "at_the_end": {"neighbours": {"Mo": {"count": 11, "shortest_Å": 3.01, "mean_Å": 3.44}, "N": {"count": 8, "shortest_Å": 2.28, "mean_Å": 2.7}}, "charge_e": 1.8, "volume_Å³": 18.1, "moment_μB": 0.0}, "jump_Å": 2.21, "neighbours_left_behind": 10, "other_atoms_that_moved_over_1_Å": ["Mo 1.8"], "band": [[0.0, 0.0], [0.5, 0.24], [1.2, 0.84], [1.4, 0.49], [1.9, 0.44], [1.8, 0.51], [1.6, 0.78], [1.6, 0.94], [2.2, 1.14], [2.2, 0.85], [2.2, 0.65]], "moved_with_spin": false, "rise_in_the_cell's_pressure_from_start_to_top_GPa": -0.18}}, {"cell": 3, "solution_energy_eV": {"r²SCAN": -1.98, "PBEsol": -1.92, "RPBE": -1.24}, "barrier_eV": {"r²SCAN": 2.65, "PBEsol": 2.44, "RPBE": 2.12}, "top_over_the_element_eV": {"r²SCAN": 0.67, "PBEsol": 0.52, "RPBE": 0.88}, "end_over_start_eV": {"r²SCAN": 2.45, "PBEsol": 2.16, "RPBE": 1.9}, "log10_of_the_hop's_rate_per_s": {"100 °C": {"r²SCAN": -22.9, "PBEsol": -20.0, "RPBE": -15.7, "spread": 7.2}, "400 °C": {"r²SCAN": -6.7, "PBEsol": -5.1, "RPBE": -2.7, "spread": 4.0}}, "host_settled_in_another_run_by_eV": {"r²SCAN": 0.12}, "in_r²SCAN": {"start's_distance_from_the_void_Å": 1.3, "at_the_start": {"neighbours": {"Mo": {"count": 13, "shortest_Å": 3.16, "mean_Å": 3.54}, "N": {"count": 8, "shortest_Å": 2.32, "mean_Å": 2.61}}, "charge_e": 1.93, "volume_Å³": 17.4, "moment_μB": 0.0}, "host_atoms_displaced_over_1_Å_at_the_start": {"Mo": 4, "N": 4}, "rise_in_the_cell's_pressure_on_insertion_GPa": 2.81, "estimated_change_at_a_relaxed_volume_eV": {"solution_energy": -0.21, "barrier": -0.32}, "at_the_top": {"neighbours": {"Mo": {"count": 11, "shortest_Å": 3.07, "mean_Å": 3.47}, "N": {"count": 7, "shortest_Å": 2.32, "mean_Å": 2.71}}, "charge_e": 1.82, "volume_Å³": 19.2, "moment_μB": 0.0, "atoms_near": "N 0.67 -2.21 0.20; N 1.79 0.87 1.25; N -1.54 -1.31 -1.59; N -2.21 1.34 -0.63; N 1.10 -0.55 -2.62; N 0.29 2.88 0.35; Mo -1.80 0.46 -2.45; Mo 0.02 2.62 -1.64; Mo 0.60 2.17 2.27; N -1.29 1.70 2.41; Mo 1.98 -2.13 -1.55; N 3.11 -0.31 -1.22; Mo -1.73 2.90 0.59; Mo 0.30 -2.76 2.03; Mo 2.22 -0.58 2.59; Mo -1.01 -3.28 -0.47; N 0.37 -1.23 3.32"}, "moving_most_across_the_top": "the guest", "at_the_end": {"neighbours": {"Mo": {"count": 12, "shortest_Å": 3.0, "mean_Å": 3.49}, "N": {"count": 7, "shortest_Å": 2.28, "mean_Å": 2.64}}, "charge_e": 1.79, "volume_Å³": 18.8, "moment_μB": 0.0}, "jump_Å": 2.36, "neighbours_left_behind": 10, "other_atoms_that_moved_over_1_Å": ["Mo 1.4", "N 1.3", "Mo 1.1"], "band": [[0.0, 0.0], [0.1, 0.16], [0.1, 0.98], [0.1, 1.09], [0.2, 1.18], [0.3, 1.47], [0.4, 1.7], [0.4, 1.75], [0.7, 2.0], [1.8, 2.72], [2.4, 2.47]], "other_bands'_tops_eV": ["3.07", "3.77 (to no well)"], "moved_with_spin": false, "rise_in_the_cell's_pressure_from_start_to_top_GPa": 2.1}}], "run_times": ["a search for paths on the learned potential PET-MAD-S 1.6 (113 atoms): 5,638 s on 16 vCPUs (Intel Xeon).", "r²SCAN relaxations and elastic bands in our DFT code, for a guest in a void, 11 runs (113 atoms): 16 to 135 s each on one H100.", "searches for saddles and their ends with a learned potential, and not DFT, 6 runs (113 atoms): 10 to 29 s each on one shared H100.", "searches for lower electronic states, and single points in r²SCAN, PBEsol and RPBE, in our DFT code, 7 runs (112 to 113 atoms): 51 to 115 s each on one H100.", "a search for paths on the learned potential PET-MAD-S 1.6, 2 runs (113 atoms): 1,515 to 1,721 s each on 4 vCPUs (AMD EPYC).", "r²SCAN relaxation of an element's crystal in our DFT code (4 atoms): 338 s on 8 vCPUs (AMD EPYC).", "PBEsol relaxation of an element's crystal in our DFT code (4 atoms): 19 s on 8 vCPUs (AMD EPYC).", "RPBE relaxation of an element's crystal in our DFT code (4 atoms): 20 s on 8 vCPUs (AMD EPYC).", "searches for lower electronic states, and single points in r²SCAN, PBEsol and RPBE, in our DFT code, 2 runs (112 atoms): 28 to 36 s each on one H200."]}